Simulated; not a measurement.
{"material": "amorphous SiO₂/largely crystalline HfO₂ with an oxide layer of 75% Zr and 25% Pb", "family": "dipole layers between amorphous silica and largely crystalline hafnia", "design": {"dopant": "Zr", "codopant": "Pb", "share": 25}, "added_cations_1e14_per_cm2": {"Pb": 1.81, "Zr": 5.44}, "method": "Learned potentials made this structure. NEP89 quenched the two films, and PET-MAD relaxed them, and then, with every mass set to 25 u, melted the middle of the stack at 5000 K, held it at 3200 K for 4.5 ps, cooled it to 1400 K in 9 ps and then to 100 K, and relaxed it. r²SCAN at 500 eV (PAW, Γ point, dipole correction) then relaxed it for up to 12 steps, towards 0.12 eV/Å. Atoms tagged 0 stayed where the potentials put them, and those tagged 2 moved as one body. The undoped stacks' and crystalline oxides' values were calculated beforehand in the DFT code, with the same PAW files. A threshold shift is the vacuum step of a blank, which is the same stack with a layer of HfO₂, less this stack's.", "check_against_measurements": "This method missed its check: for six elements, differences between mean shifts were 0.32 V off, where 0.25 was allowed and predicting no change gives 0.44. That supports a large change's direction, and not its size. The other quantities are unchecked. No measured shift was compared for Pb. No measured shift was compared for Zr.", "limits": "There is no silicon channel, gate metal or fixed charge, and the layer was put at the interface by hand. The potentials have no explicit long-range electrostatics. PET-MAD's energies favour large dipoles more than r²SCAN's do, so it probably exaggerates differences between layers. The slab's free faces can set its gap. The melt's height is fixed by an assumed volume for each oxide, which the added thickness mostly repeats.", "note": "This is one small glass. Its step scatters from glass to glass by 0.6 to 1.2 V, depending on the layer, so only the mean of many is a prediction. A state's shares are as the DFT code divides it among the atoms, and another division would give other shares.", "zero_of_the_shifts": "The blank only adds HfO₂ to HfO₂, which should shift nothing, yet its vacuum step lies 0.26 ± 0.05 V from that of the stack with no layer, for an unknown cause. So the zero of these shifts is unsure by about that much, and those from the blank were mostly more negative than the measured ones. This layer's mean shift is negative from the blank and positive from the stack with no layer, so the calculation doesn't show which way it moves a threshold.", "threshold_shift_of_all_cells_V": {"mean": -0.246, "standard_error": 0.059, "cells": 128, "mean_from_the_stack_with_no_layer": 0.019}, "r2SCAN": {"vacuum_step_hafnia_less_silica_eV": -1.657, "slab_gap_eV": 4.031, "highest_filled_state_shares": {"O": 0.77, "Si": 0.01, "Hf": 0.01, "Zr": 0.02, "Pb": 0.19}, "lowest_empty_state_shares": {"O": 0.38, "Si": 0.0, "Hf": 0.24, "Zr": 0.05, "Pb": 0.33}, "threshold_shift_V": 1.11, "largest_force_left_eV_per_angstrom": 0.11, "dopants": {"Pb": {"effective_coordination_number": 2.66, "oxygen_bond_angstrom": 2.257, "share_of_its_oxygens_on_Si": 0.2, "share_of_its_oxygens_on_Hf": 0.2}, "Zr": {"effective_coordination_number": 5.54, "oxygen_bond_angstrom": 2.097, "share_of_its_oxygens_on_Si": 0.29, "share_of_its_oxygens_on_Hf": 0.64}}, "Si_O_Si_bridges": 42, "oxygens_on_one_Si": 12, "O_O_bonds": 0}, "structure_from_the_learned_potentials": {"cell_angstrom": [10.5, 10.5, 29.0], "elements": "O O Si Si O O O O O Si O O O Si Si Si O O Si O Si O O Si O Si O Si O O O O O O O Si Si O Si O Si Si Si O O O Si Si O Si O O O O Si O O Si O O O O O O Si O O O O O Si O Hf O O O O Hf Hf Hf O O O O O Hf O Hf O Hf O O O O Hf Hf O O Hf O O O Hf Hf Hf O O O O Hf O O Hf O O Hf Hf O O O O O O O O Hf O Hf O O O O Hf O O O Hf Hf O Hf O O Hf O O O Zr Zr O O O Zr Zr Pb O O O O O Pb O O O O Zr Zr", "tags": "0101110001010011111010110011101101100000001000010100000110111011010100112212122211112121211122221212111212221122211211221221111211121221222112121111111111111111111111", "positions_angstrom": [[4.548, 9.423, 6.069], [9.874, 3.515, 9.112], [1.286, 8.733, 8.679], [0.644, 2.576, 9.538], [5.42, 4.246, 13.143], [3.771, 0.77, 10.478], [8.358, 1.677, 8.24], [8.595, 7.397, 7.533], [8.01, 4.345, 7.345], [4.629, 6.644, 10.026], [7.079, 8.586, 5.58], [10.06, 4.302, 14.939], [4.397, 6.359, 8.456], [4.321, 5.8, 6.96], [8.332, 9.106, 11.197], [0.577, 0.005, 11.284], [9.629, 9.895, 11.778], [7.733, 5.024, 12.046], [7.663, 6.279, 11.049], [0.946, 1.65, 8.222], [9.344, 7.391, 8.961], [2.76, 8.645, 7.991], [5.972, 1.379, 9.486], [3.082, 4.156, 10.829], [8.089, 6.135, 5.354], [7.242, 4.876, 6.0], [8.055, 7.632, 11.887], [4.416, 1.919, 9.55], [3.881, 10.394, 16.354], [6.336, 0.711, 5.098], [4.399, 8.171, 10.524], [3.472, 5.734, 10.715], [6.229, 2.314, 7.137], [6.915, 9.874, 11.339], [2.784, 3.908, 12.367], [0.662, 1.818, 6.611], [0.393, 9.435, 6.004], [3.767, 2.085, 8.072], [6.037, 2.273, 5.54], [2.039, 2.406, 6.035], [8.977, 3.139, 7.809], [6.831, 1.205, 8.138], [10.183, 0.616, 16.354], [0.237, 0.528, 5.705], [6.647, 10.227, 7.517], [4.456, 2.57, 5.399], [3.451, 2.866, 6.654], [8.468, 3.921, 15.125], [1.895, 8.942, 5.562], [0.645, 3.098, 15.338], [9.952, 2.892, 6.526], [6.951, 3.549, 5.028], [3.434, 4.455, 6.936], [9.718, 8.455, 5.411], [8.378, 7.651, 5.946], [4.394, 3.354, 10.276], [1.831, 3.615, 9.926], [3.227, 8.516, 6.417], [7.839, 3.075, 13.844], [1.413, 3.518, 16.685], [0.343, 1.513, 10.711], [3.613, 6.975, 6.09], [5.237, 3.61, 15.943], [6.165, 6.304, 10.422], [6.135, 9.835, 6.019], [8.766, 6.163, 9.856], [0.512, 7.299, 8.855], [8.798, 8.761, 9.663], [0.296, 9.447, 7.617], [5.799, 5.492, 6.394], [6.984, 4.392, 13.33], [1.249, 9.538, 10.106], [1.442, 0.069, 22.442], [5.277, 8.823, 21.963], [9.52, 0.99, 17.832], [0.074, 0.073, 23.915], [1.207, 7.168, 20.325], [9.28, 1.818, 23.543], [1.442, 7.069, 22.441], [9.28, 8.817, 23.545], [9.213, 7.079, 20.141], [1.818, 2.508, 14.381], [6.343, 8.957, 18.51], [8.847, 8.762, 18.293], [5.322, 7.072, 23.921], [5.196, 1.611, 16.327], [8.134, 0.068, 23.971], [5.009, 5.294, 19.856], [2.554, 1.819, 22.159], [2.452, 7.075, 18.724], [1.163, 3.588, 20.242], [6.414, 3.594, 20.294], [0.075, 7.072, 23.916], [8.134, 3.569, 23.97], [4.027, 8.818, 23.546], [6.691, 7.069, 22.447], [8.824, 5.424, 18.306], [0.027, 5.325, 21.958], [2.578, 0.005, 17.982], [7.802, 1.819, 22.159], [3.862, 8.542, 18.071], [9.07, 0.092, 20.109], [7.668, 3.682, 18.468], [1.442, 3.569, 22.442], [4.948, 8.881, 19.936], [8.134, 7.068, 23.972], [5.323, 0.071, 23.92], [7.803, 5.32, 22.158], [1.938, 8.802, 14.763], [5.077, 1.865, 19.801], [7.805, 8.818, 22.159], [5.323, 3.571, 23.921], [4.026, 5.318, 23.547], [6.579, 7.161, 16.827], [1.238, 5.451, 18.446], [4.027, 1.818, 23.548], [7.725, 0.015, 18.574], [4.712, 7.525, 15.303], [0.028, 8.823, 21.959], [5.276, 5.324, 21.964], [3.883, 0.104, 19.697], [0.074, 3.57, 23.914], [2.882, 3.57, 23.97], [3.871, 7.058, 20.159], [6.572, 1.855, 18.339], [10.469, 1.647, 19.836], [3.949, 1.992, 17.896], [6.692, 0.068, 22.448], [6.386, 0.14, 20.304], [9.21, 3.319, 19.698], [6.529, 0.043, 16.477], [2.882, 0.069, 23.97], [5.381, 8.859, 16.618], [0.027, 1.824, 21.957], [2.556, 8.819, 22.155], [1.123, 10.435, 20.331], [9.278, 5.319, 23.544], [6.691, 3.569, 22.447], [5.276, 1.824, 21.963], [2.333, 3.594, 18.441], [1.266, 8.753, 18.215], [2.881, 7.069, 23.969], [10.308, 8.836, 19.841], [2.554, 5.319, 22.157], [3.881, 3.597, 19.904], [8.056, 3.372, 16.569], [4.894, 9.874, 11.373], [3.712, 3.608, 14.095], [4.083, 9.735, 13.158], [6.408, 7.017, 20.253], [3.47, 5.316, 15.094], [10.253, 5.298, 19.825], [7.67, 7.084, 18.618], [3.267, 7.363, 13.624], [7.413, 5.221, 14.753], [1.571, 1.699, 18.622], [4.236, 1.625, 14.532], [1.5, 0.122, 12.604], [3.772, 5.531, 17.985], [0.096, 7.992, 15.719], [10.015, 1.917, 15.426], [9.51, 9.814, 15.728], [1.329, 0.392, 16.349], [6.258, 5.154, 18.258], [2.543, 0.234, 14.292], [5.158, 5.614, 16.288]]}, "structure_after_r2SCAN": {"cell_angstrom": [10.5, 10.5, 29.0], "elements": "O O Si Si O O O O O Si O O O Si Si Si O O Si O Si O O Si O Si O Si O O O O O O O Si Si O Si O Si Si Si O O O Si Si O Si O O O O Si O O Si O O O O O O Si O O O O O Si O Hf O O O O Hf Hf Hf O O O O O Hf O Hf O Hf O O O O Hf Hf O O Hf O O O Hf Hf Hf O O O O Hf O O Hf O O Hf Hf O O O O O O O O Hf O Hf O O O O Hf O O O Hf Hf O Hf O O Hf O O O Zr Zr O O O Zr Zr Pb O O O O O Pb O O O O Zr Zr", "tags": "0101110001010011111010110011101101100000001000010100000110111011010100112212122211112121211122221212111212221122211211221221111211121221222112121111111111111111111111", "positions_angstrom": [[4.548, 9.423, 6.069], [9.863, 3.478, 9.133], [1.286, 8.733, 8.679], [0.62, 2.524, 9.564], [5.599, 3.891, 13.074], [3.793, 0.704, 10.476], [8.358, 1.677, 8.24], [8.595, 7.397, 7.533], [8.01, 4.345, 7.345], [4.648, 6.549, 10.021], [7.079, 8.586, 5.58], [10.244, 3.909, 14.829], [4.397, 6.359, 8.456], [4.321, 5.8, 6.96], [8.328, 9.023, 11.203], [0.566, -0.078, 11.294], [9.625, 9.803, 11.795], [7.832, 4.885, 11.967], [7.683, 6.171, 11.015], [0.946, 1.65, 8.222], [9.35, 7.364, 8.951], [2.76, 8.645, 7.991], [5.977, 1.371, 9.484], [3.08, 4.085, 10.842], [8.089, 6.135, 5.354], [7.242, 4.876, 6.0], [8.023, 7.536, 11.861], [4.411, 1.869, 9.544], [4.001, 9.974, 16.27], [6.336, 0.711, 5.098], [4.449, 8.08, 10.497], [3.466, 5.663, 10.7], [6.229, 2.314, 7.137], [6.919, 9.809, 11.33], [2.854, 3.823, 12.392], [0.662, 1.818, 6.611], [0.393, 9.435, 6.004], [3.767, 2.085, 8.072], [6.037, 2.273, 5.54], [2.039, 2.406, 6.035], [8.977, 3.139, 7.809], [6.831, 1.205, 8.138], [10.294, 0.208, 16.199], [0.237, 0.528, 5.705], [6.647, 10.227, 7.517], [4.456, 2.57, 5.399], [3.451, 2.866, 6.654], [8.649, 3.516, 14.972], [1.895, 8.942, 5.562], [0.799, 2.687, 15.212], [9.952, 2.892, 6.526], [6.951, 3.549, 5.028], [3.434, 4.455, 6.936], [9.718, 8.455, 5.411], [8.378, 7.651, 5.946], [4.389, 3.297, 10.281], [1.808, 3.553, 9.978], [3.227, 8.516, 6.417], [8.064, 2.764, 13.614], [1.533, 3.043, 16.593], [0.337, 1.44, 10.733], [3.613, 6.975, 6.09], [5.418, 3.194, 15.853], [6.163, 6.148, 10.436], [6.135, 9.835, 6.019], [8.777, 6.114, 9.816], [0.512, 7.299, 8.855], [8.789, 8.712, 9.671], [0.296, 9.447, 7.617], [5.799, 5.492, 6.394], [7.167, 4.095, 13.208], [1.251, 9.506, 10.102], [1.509, -0.406, 22.306], [5.344, 8.348, 21.827], [9.626, 0.563, 17.677], [0.141, -0.402, 23.779], [1.275, 6.693, 20.184], [9.346, 1.343, 23.406], [1.508, 6.594, 22.305], [9.346, 8.342, 23.409], [9.28, 6.621, 20.007], [1.996, 2.133, 14.272], [6.455, 8.503, 18.37], [8.963, 8.301, 18.138], [5.389, 6.597, 23.785], [5.328, 1.188, 16.218], [8.201, -0.407, 23.834], [5.113, 4.826, 19.727], [2.621, 1.344, 22.022], [2.553, 6.606, 18.606], [1.239, 3.122, 20.121], [6.516, 3.127, 20.151], [0.142, 6.596, 23.78], [8.201, 3.094, 23.833], [4.093, 8.342, 23.41], [6.758, 6.594, 22.311], [8.944, 4.967, 18.159], [0.094, 4.85, 21.822], [2.676, -0.456, 17.874], [7.869, 1.344, 22.023], [3.97, 8.06, 17.942], [9.163, -0.369, 19.952], [7.786, 3.225, 18.29], [1.509, 3.094, 22.305], [5.054, 8.408, 19.792], [8.2, 6.593, 23.836], [5.39, -0.404, 23.784], [7.87, 4.845, 22.022], [2.027, 8.426, 14.655], [5.186, 1.411, 19.668], [7.872, 8.343, 22.023], [5.39, 3.096, 23.785], [4.093, 4.843, 23.411], [6.692, 6.721, 16.695], [1.357, 4.976, 18.334], [4.094, 1.342, 23.412], [7.828, -0.443, 18.413], [4.82, 7.094, 15.177], [0.094, 8.348, 21.822], [5.343, 4.848, 21.828], [3.996, -0.359, 19.548], [0.141, 3.095, 23.778], [2.948, 3.095, 23.833], [3.948, 6.593, 20.051], [6.683, 1.402, 18.189], [10.555, 1.189, 19.699], [4.07, 1.586, 17.785], [6.758, -0.407, 22.312], [6.482, -0.322, 20.163], [9.303, 2.854, 19.538], [6.65, -0.402, 16.336], [2.949, -0.407, 23.834], [5.484, 8.424, 16.477], [0.094, 1.349, 21.82], [2.622, 8.344, 22.019], [1.206, 9.958, 20.196], [9.345, 4.844, 23.407], [6.757, 3.094, 22.311], [5.342, 1.349, 21.827], [2.448, 3.118, 18.344], [1.372, 8.292, 18.084], [2.948, 6.594, 23.832], [10.392, 8.369, 19.702], [2.621, 4.844, 22.021], [3.977, 3.137, 19.818], [8.223, 2.909, 16.395], [4.915, 9.772, 11.348], [3.882, 3.243, 13.996], [4.135, 9.416, 13.111], [6.489, 6.558, 20.114], [3.576, 4.876, 15.065], [10.353, 4.838, 19.684], [7.773, 6.623, 18.481], [3.346, 6.985, 13.514], [7.615, 4.836, 14.664], [1.69, 1.231, 18.53], [4.373, 1.241, 14.443], [1.533, -0.076, 12.585], [3.895, 5.066, 17.898], [0.233, 7.584, 15.664], [10.169, 1.494, 15.237], [9.631, 9.402, 15.577], [1.437, -0.019, 16.249], [6.387, 4.704, 18.136], [2.636, -0.118, 14.224], [5.27, 5.185, 16.205]]}, "run_times": ["melt and quench of 2 cells with the learned potential PET-MAD, 64 runs (166 atoms): 2,293 to 5,320 s each on 4 vCPUs (AMD EPYC, Intel Xeon).", "r²SCAN relaxation, 128 runs (166 atoms): 128 to 1,080 s each on 16 vCPUs (AMD EPYC, Intel Xeon).", "HSE06 single point, 4 runs (166 atoms): 468 to 737 s each on 16 vCPUs (AMD EPYC, Intel Xeon)."]}